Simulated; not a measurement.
{"formula": "CuInZrS3", "space_group": "P2_1/m", "property": "Bader charges", "method": {"name": "r²SCAN, with Bader's analysis of the density", "program": "our DFT code", "known_error": "In our tests on over 100 crystals, our DFT code's and VASP's mean charges of an element differed by 0.01 e in the median, and by about 0.3 e at most, in perchlorates, where our DFT code's match a calculation with all the electrons."}, "notes": ["Sites are numbered by element in the order of the structure's list, and are given only where an element's atoms differ by 0.05 e or more.", "A Bader charge is not an oxidation state: in a salt it's usually smaller, and in an alloy it also counts how the atoms share the space.", "Our own script averages the atoms' charges, and gives any maximum of the density on a bond between two like atoms of a non-metal or metalloid to those atoms.", "The remaining notes are on the crystal's structure and ground state.", "r²SCAN puts Cu's and Ag's filled d levels too high, so such a compound's gap is typically 0.6 to 1.1 eV too narrow, and can close."], "values": {"mean_charges_e": {"Cu": 0.45, "In": 0.74, "Zr": 2.14, "S": -1.11}, "charges_of_unlike_sites_e": {"S1": -1.09, "S2": -1.21, "S3": -1.03}, "mean_basin_volumes_Å3": {"Cu": 12.2, "In": 28.0, "Zr": 12.4, "S": 26.5}}, "structure": {"cell": {"a": 7.804, "b": 3.725, "c": 9.836, "beta": 112.27}, "sites": [["Cu", "2e", 0.0765, 0.25, 0.1023], ["In", "2e", 0.2819, 0.25, 0.8049], ["Zr", "2e", 0.6973, 0.25, 0.6631], ["S", "2e", 0.0774, 0.25, 0.3362], ["S", "2e", 0.5534, 0.25, 0.3725], ["S", "2e", 0.7623, 0.25, 0.9333]], "relaxed_in": "r²SCAN", "starting_structure": "a calculated one from the Open Quantum Materials Database"}, "ground_state": {"method": "r²SCAN", "program": "our DFT code", "energy_above_hull_meV_per_atom": 49, "magnetic_order": "none"}, "run_times": {"this_property": ["Our DFT code, r²SCAN single point with Bader charges (12 atoms, 144 k-points): 33 s on 4 vCPUs (AMD EPYC)."]}}